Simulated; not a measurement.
{"formula": "Ba2SrIr", "space_group": "Immm", "property": "Bader charges", "method": {"name": "r²SCAN+rVV10, with Bader's analysis of the density", "program": "our DFT code", "known_error": "In our tests on over 100 crystals, our DFT code's and VASP's mean charges of an element differed by 0.01 e in the median, and by about 0.3 e at most, in perchlorates, where our DFT code's match a calculation with all the electrons."}, "notes": ["A Bader charge is not an oxidation state: in a salt it's usually smaller, and in an alloy it also counts how the atoms share the space.", "Our own script averages the atoms' charges, and gives any maximum of the density on a bond between two like atoms of a non-metal or metalloid to those atoms.", "Electrons between the atoms, as in an electride, count as an atom's unless the density has a maximum there.", "The values leave out spin–orbit coupling."], "values": {"mean_charges_e": {"Ba": 0.85, "Sr": 0.54, "Ir": -2.25}, "mean_basin_volumes_Å3": {"Ba": 42.4, "Sr": 47.2, "Ir": 49.0}}, "structure": {"cell": {"a": 4.505, "b": 6.011, "c": 13.366}, "sites": [["Ba", "4i", 0, 0, 0.3511], ["Sr", "2a", 0, 0, 0], ["Ir", "2d", 0.5, 0, 0.5]], "relaxed_in": "r²SCAN+rVV10", "starting_structure": "a calculated one from the Alexandria database"}, "ground_state": {"method": "r²SCAN+rVV10", "program": "our DFT code", "energy_above_hull_meV_per_atom": 30, "magnetic_order": "none"}, "run_times": {"this_property": ["Our DFT code, r²SCAN+rVV10 single point with Bader charges (4 atoms, 1,125 k-points): 11 s on 16 vCPUs (AMD EPYC)."]}}